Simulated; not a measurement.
{"formula": "NbBO4", "space_group": "I4_1/amd", "property": "orbital make-up of the electronic states", "method": {"name": "r²SCAN, with Löwdin's projections of the states", "program": "our DFT code", "known_error": "In our tests on 61 crystals, our DFT code and VASP agreed within 0.05 eV on a centre and 1 point on a share nine times in ten, but another choice of orbitals often changes a share by 10 to 60% of itself, and typically moves a centre by 0.1 eV, or by 0.3 for an early metal's d and 0.7 for a metal's p."}, "notes": ["Our DFT code projects the states on free atoms' orbitals, made orthogonal by Löwdin's method, and our own script averages over energy, so counts and shares are approximate.", "A shell's centre is the mean energy of the middle 80% of its filled states, over all its element's atoms, and its marks are the means around their 10% and 90% points. Its count includes its share of the bonds, so a formally empty shell has one too.", "What a shell has below the lowest energy that is counted, as in the 2s bands of N, O and F, is left out, so its count can be short.", "Energies are from the valence-band top, and states are counted down to −12 eV. A shell may have gaps between its marks, so its centre is a mean and needn't be a level. Weight in a distant band can pull a mark far out, and the centre too.", "The shares of the highest filled and the lowest empty state are means over any states that are degenerate with them. Those within 0.3 eV can differ, since a flatter band nearby can outweigh that state.", "The rest of the states lies in shells that aren't named, such as most elements' outer s, or in no orbital, as between the atoms. Most metals' empty p shells aren't projected on, so their neighbours' counts and shares take in part of that weight.", "The remaining notes are on the crystal's structure and ground state.", "In a wide-gap oxide of Ti, V, Nb, Ta, Mo or W, the gap in r²SCAN is typically 0 to 15% below the measured edge of absorption, by our tests."], "values": {"filled_shells": {"Nb 4d": {"electrons_per_atom": 2.5, "centre_eV": -4.33, "lower_mark_eV": -7.2, "upper_mark_eV": -1.7}, "B 2p": {"electrons_per_atom": 0.9, "centre_eV": -5.51, "lower_mark_eV": -6.9, "upper_mark_eV": -3.3}, "O 2p": {"electrons_per_atom": 4.9, "centre_eV": -3.21, "lower_mark_eV": -6.7, "upper_mark_eV": -0.8}}, "shares_within_0.3_eV_of_the_valence_band_top_percent": {"O 2p": 98, "Nb 4d": 1, "the rest": 1}, "shares_within_0.3_eV_of_the_conduction_band_bottom_percent": {"Nb 4d": 81, "O 2p": 15, "B 2p": 1, "the rest": 2}, "shares_of_the_highest_filled_state_percent": {"O 2p": 99}, "shares_of_the_lowest_empty_state_percent": {"Nb 4d": 88, "O 2p": 11, "the rest": 1}}, "structure": {"origin_choice": 2, "cell": {"a": 6.238, "c": 5.474}, "sites": [["Nb", "4a", 0, 0.75, 0.125], ["B", "4b", 0, 0.25, 0.375], ["O", "16h", 0, 0.0719, 0.2]], "relaxed_in": "r²SCAN", "starting_structure": "a measured one from the Crystallography Open Database"}, "ground_state": {"method": "r²SCAN", "program": "our DFT code", "energy_above_hull_meV_per_atom": 0, "magnetic_order": "none"}, "run_times": {"this_property": ["Our DFT code, r²SCAN single point with density of states (12 atoms, 6×6×6 k-mesh, 14×14×14 k-mesh for the density of states): 5 s on 16 vCPUs (AMD EPYC)."]}}